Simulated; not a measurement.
{"formula": "CrRhSnO6", "space_group": "P4_2nm", "property": "orbital make-up of the electronic states", "method": {"name": "r²SCAN+U (U = 1 eV on Cr), with Löwdin's projections of the states", "program": "our DFT code", "known_error": "In our tests on eleven compounds of Cr to Ni, VASP's U, which acts on other orbitals than our DFT code's, gave the d states 1 to 9 points more of the valence edge, in one made the lowest empty state another band's, and moved the d states' centre up by up to 0.4 eV and the anion's p down by up to 0.6 in the five where those were compared, while another choice of orbitals often changes a share by 10 to 60% of itself."}, "notes": ["Our DFT code projects the states on free atoms' orbitals, made orthogonal by Löwdin's method, and our own script averages over energy, so counts and shares are approximate.", "A shell's centre is the mean energy of the middle 80% of its filled states, over all its element's atoms, and its marks are the means around their 10% and 90% points. Its count includes its share of the bonds, so a formally empty shell has one too.", "What a shell has below the lowest energy that is counted, as in the 2s bands of N, O and F, is left out, so its count can be short.", "Energies are from the Fermi level, and states are counted down to −12 eV, or −17 for Sn 5s. A shell may have gaps between its marks, so its centre is a mean and needn't be a level. Weight in a distant band can pull a mark far out, and the centre too.", "The U lowers the filled states of the shell that it acts on and raises the empty ones, so these figures depend on its size.", "Densities of states are of both spins, and are converged to about 5%, except beside narrow peaks and in dips. Those at the Fermi level are averaged over about 0.1 eV, so beside a steep edge they take in its tail.", "The rest of the states lies in shells that aren't named, such as most elements' outer s, or in no orbital, as between the atoms. Most metals' empty p shells aren't projected on, so their neighbours' counts and shares take in part of that weight.", "These states are calculated without spin–orbit coupling, which would split Sn 5p.", "The remaining notes are on the crystal's structure and ground state.", "The magnetic orders were compared without spin–orbit coupling, which is strong on Rh, and can change which is lowest.", "r²SCAN+U can choose the wrong magnetic order, or give one to a crystal that really has none."], "caution": "The crystal's structure or ground state is in some doubt; see the notes after the results.", "values": {"filled_shells": {"Cr 3d": {"electrons_per_atom": 4.0, "centre_eV": -3.07, "lower_mark_eV": -6.1, "upper_mark_eV": -0.7}, "Rh 4d": {"electrons_per_atom": 6.9, "centre_eV": -3.64, "lower_mark_eV": -6.7, "upper_mark_eV": -0.8}, "Sn 5s": {"electrons_per_atom": 0.6, "centre_eV": -7.26, "lower_mark_eV": -8.4, "upper_mark_eV": -2.8}, "Sn 5p": {"electrons_per_atom": 0.8, "centre_eV": -5.12, "lower_mark_eV": -6.9, "upper_mark_eV": -2.0}, "O 2p": {"electrons_per_atom": 4.9, "centre_eV": -3.74, "lower_mark_eV": -6.6, "upper_mark_eV": -1.3}}, "states_at_the_fermi_level_per_eV_per_atom": 0.056, "mean_states_per_eV_per_atom_in_ranges_from_the_fermi_level": {"−1.5 to 0 eV": 0.52, "−0.3 to 0 eV": 0.097, "0 to 0.3 eV": 0.27, "0 to 1.5 eV": 0.15}, "shares_at_the_fermi_level_percent": {"O 2p": 48, "Cr 3d": 24, "Rh 4d": 24, "the rest": 2}, "states_at_the_fermi_level_per_eV_per_atom_of_its_element": {"Cr 3d": 0.12, "Rh 4d": 0.12, "Sn 5s": 0.002, "Sn 5p": 0.002, "O 2p": 0.04}}, "structure": {"cell": {"a": 4.561, "c": 9.278}, "sites": [["Cr", "2a", 0, 0, 0], ["Rh", "2a", 0, 0, 0.335], ["Sn", "2a", 0, 0, 0.6681], ["O", "4c", 0.1853, 0.1853, 0.1645], ["O", "4c", 0.2015, 0.2015, 0.4964], ["O", "4c", 0.1981, 0.1981, 0.8411]], "relaxed_in": "r²SCAN+U (U = 1 eV on Cr)", "starting_structure": "a calculated one from the Alexandria database"}, "ground_state": {"method": "r²SCAN+U", "program": "our DFT code", "energy_above_hull_meV_per_atom": 67, "magnetic_order": "ferrimagnetic"}, "notes_on_the_results": {"notes": ["Within 1.5 eV of the Fermi level the density of states, per eV and atom and averaged over about 0.1 eV, is highest (0.88) at −1.05 eV. Unaveraged, it is under 0.002, as in a gap or a very light band, from about +0.83 to +1.67 eV.", "The remaining notes are on the crystal's structure and ground state.", "The electrons with a U may settle in several states, and this is the lowest that a search found in this cell.", "The crystal comes out as a metal with its U, which suits insulators: a U favours moments, and an order of charges or orbitals that would open a gap can be missed."]}, "run_times": {"this_property": ["Our DFT code, r²SCAN+U single point with density of states (18 atoms, 256 k-points, 1,575-point k-mesh for the density of states, spin-polarised): 88 s on 16 vCPUs (AMD EPYC)."]}}